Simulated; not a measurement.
{"property": "how strain changes a hop's barrier", "host": "β-Ga2O3", "formula": "Ga2O3", "defect": "an interstitial Pt", "symbol": "Pt_i", "method": "Plane-wave PAW DFT, in a supercell of 170 sites with one k-point away from Γ, Gaussian smearing of 0.01 eV and no symmetry, at 0 K and without vibrations, dispersion or spin–orbit coupling. The starts are the lowest form and the highest saddle of the lowest path for long-range travel that a search with elastic bands had found in r²SCAN, without strain and with an older build. r²SCAN relaxed the atoms to 0.005 eV/Å without strain, and to 0.01 at each strain of the series. The saddle, to twice those forces, came from a minimum-mode search that tested its curvature and order once but not its ends, and was mostly followed by relaxations across that mode and our own Newton steps along it. HSE06 and PBEsol each moved the atoms again, without strain. Each method has its own lattice and elastic constants, and its cutoff's middle is 570 eV in r²SCAN, 510 eV in HSE06 and 510 eV in PBEsol. Each relaxed cell was searched for lower electronic states. A strained one starts from the unstrained structure and magnetic order, so another form may come lower under strain. Dipoles come from the stress less the perfect supercell's, averaged over the defect's own symmetry.", "known_error": "This kind missed its check against measurements. The main methods missed five measured migration volumes, all small, by 93% of their mean size on average. Only one was in a host with a gap, germanium, where r²SCAN has the right sign but over twice the size. No saddle's anisotropy was checked. A migration volume can depend on the supercell's size, mostly in oxides and Ge. In r²SCAN a larger supercell changed 13 of 77 migration volumes by over 10% and 0.5 Å³, with a median of 19% among those. Ten of them were among the 32 in oxides, and two among the five in Ge.", "definitions": "Strain and stress are positive in tension. The conventional cell's a lies along x and its b in the plane of x and y, and tensors are listed as xx, yy, zz, yz, xz and xy. The elastic dipole is minus the formation energy's slope in the strain, with the atoms' chemical potentials fixed. The relaxation volume is that energy's slope in the pressure, where 1 Å³ is 6.24 meV/GPa. It's the crystal's change of volume at a fixed number of sites. An atom's listed neighbours are only its nearest, and may leave out bonds that are over about a tenth longer. The barrier is the saddle's energy over the lowest form's, which needn't lie beside it, and leaves out the defect's formation. The migration dipole is the saddle's less the mean over the lowest form's orientations, and a positive migration volume means that pressure raises the barrier. Under biaxial strain the crystal is a film on the named plane with a free face, and under uniaxial stress a bar along the named direction with free sides, both by linear elasticity.", "notes": ["This charge needn't be the stable one at a given Fermi level.", "Without strain, one such path runs only along one line, or any equivalent one, and the search found none as low that spreads further."], "host_crystal": {"space_group": "C2/m", "a_b_c_Å": {"r²SCAN": [12.256, 3.04, 5.809], "HSE06": [12.279, 3.042, 5.808], "PBEsol": [12.279, 3.047, 5.81]}, "β_in_r²SCAN_degrees": 103.8, "volume_per_atom_Å3": {"r²SCAN": 10.51, "HSE06": 10.53, "PBEsol": 10.56}, "bulk_modulus_GPa": {"r²SCAN": 181, "HSE06": 181, "PBEsol": 168}, "elastic_constants_in_r²SCAN_GPa": {"C11": 243, "C12": 126, "C13": 138, "C15": -20, "C22": 355, "C23": 84, "C25": 13, "C33": 355, "C35": 9, "C44": 55, "C46": 19, "C55": 74, "C66": 99}, "band_gap_eV": {"r²SCAN": 3.02, "HSE06": 4.19, "PBEsol": 2.23}, "gap_under_pressure_meV_per_GPa": {"r²SCAN": 45.0, "HSE06": 46.3, "PBEsol": 45.6}}, "lowest_form": {"charge": 0, "net_spin_μB": 0, "structure_in_r²SCAN": {"point_group_within_0.1_Å": "1", "in_words": "One Pt lies between the sites, with 2 O at 1.97 to 2.01 Å, 3 Ga at 2.42 to 2.50 Å and 1 Ga at 2.78 Å. One O has 2 Ga at 1.89 to 1.98 Å and 1 Pt at 1.97 Å, and lies 0.61 Å from a site of O, which in the perfect crystal has 3 neighbours at a mean 1.91 Å. The host's other largest moves are O by 0.37 Å.", "nearest_atoms_Å": ["O 0.83 0.48 -0.23", "Pt -0.83 -0.48 0.23", "Ga 0.69 1.87 -1.50", "Ga 0.89 0.31 1.74", "O -2.51 -1.32 0.95", "Ga 0.69 -1.36 -1.54", "Ga -2.76 -1.29 -1.03", "Ga -2.59 0.31 2.23"]}, "Bader_charges_and_volumes_in_r²SCAN": "Pt -0.12 e and 18.4 Å³; O -1.19 e and 10.5 Å³; the perfect host's Ga +1.99 e and 7.7 Å³; the perfect host's O -1.33 e and 12.4 Å³", "elastic_dipole_eV": {"r²SCAN": [20.4, 20.1, 24.9, 4.7, -0.6, 2.3], "HSE06": [20.3, 19.0, 24.4, 4.6, -0.5, 2.1], "PBEsol": [18.8, 18.4, 23.3, 4.3, -0.6, 2.2]}, "relaxation_volume_Å3": {"r²SCAN": 19.1, "HSE06": 18.7, "PBEsol": 18.9}}, "saddle": {"charge": 0, "net_spin_μB": 0, "structure_in_r²SCAN": {"point_group_within_0.1_Å": "1", "in_words": "One Pt lies between the sites, with 1 O at 1.97 Å, 1 O at 2.17 Å, 3 Ga at 2.31 to 2.51 Å, 1 O at 2.36 Å and 1 Ga at 2.77 Å. One O has 2 Ga at 1.84 to 1.87 Å and 1 Pt at 1.97 Å, and lies 0.65 Å from a site of O, which in the perfect crystal has 3 neighbours at a mean 1.91 Å. The host's other largest moves are Ga by 0.38 Å, O by 0.33 Å, O by 0.32 Å and O by 0.30 Å.", "nearest_atoms_Å": ["O 0.53 -0.83 -0.03", "Pt -0.53 0.83 0.03", "Ga 0.71 -1.93 -1.49", "Ga 0.89 -0.33 1.74", "O -2.42 1.32 0.98", "Ga 0.90 1.30 -1.72", "O 0.23 3.05 -0.20", "Ga -2.72 1.24 -0.98", "O -1.44 1.29 -2.38", "Ga 0.78 2.75 1.52"]}, "Bader_charges_and_volumes_in_r²SCAN": "Pt -0.05 e and 18.0 Å³; O -1.17 e and 11.0 Å³", "elastic_dipole_eV": {"r²SCAN": [22.8, 23.0, 27.8, -0.9, 1.1, -3.7], "HSE06": [22.6, 22.5, 26.9, -0.9, 1.5, -3.6], "PBEsol": [20.6, 20.7, 26.2, -0.6, 0.7, -3.4]}, "relaxation_volume_Å3": {"r²SCAN": 21.5, "HSE06": 21.0, "PBEsol": 21.1}}, "hop": {"largest_moves_between_its_ends": "Pt by (-0.5, -0.8, 0.4) Å and O by (0.8, 0.3, -0.2) Å", "barrier_eV": {"r²SCAN": 0.86, "HSE06": 0.89, "PBEsol": 0.87}, "migration_dipole_eV": {"r²SCAN": [2.4, 2.9, 2.9, -0.9, 1.6, -3.7], "HSE06": [2.2, 3.5, 2.5, -0.9, 1.9, -3.6], "PBEsol": [1.9, 2.3, 2.9, -0.6, 1.3, -3.4]}, "migration_volume_Å3": {"r²SCAN": 2.4, "HSE06": 2.4, "PBEsol": 2.2}, "slopes_of_the_barrier": {"meV_per_%_of_biaxial_strain": {"(0 0 1)": {"r²SCAN": -38, "HSE06": -45, "PBEsol": -26}}, "meV_per_%_of_strain_under_uniaxial_stress": {"[1 0 0]": {"r²SCAN": -12, "HSE06": -11, "PBEsol": -7}}}, "classical_rates_with_an_assumed_prefactor_of_1e13_per_s": {"at_400_°C": {"log10_of_hops_per_s": {"r²SCAN": 6.6, "HSE06": 6.3, "PBEsol": 6.5}, "factor_at_1_GPa_of_pressure": {"r²SCAN": 0.77, "HSE06": 0.77, "PBEsol": 0.79}, "range_of_the_methods_in_decades": 0.3}, "at_1000_°C": {"log10_of_hops_per_s": {"r²SCAN": 9.6, "HSE06": 9.5, "PBEsol": 9.5}, "factor_at_1_GPa_of_pressure": {"r²SCAN": 0.87, "HSE06": 0.87, "PBEsol": 0.88}, "range_of_the_methods_in_decades": 0.1}}}, "agreement_of_the_methods": "Each of the defect's volumes and slopes has 3 methods. Of the 5 that aren't close to zero, they agree on every sign, and their range is a median 9% of the largest size.", "series_in_r²SCAN": {"hydrostatic_pressure": {"volume_change_%": [-1.5, 0.0, 1.5], "pressure_GPa": [2.8, 0.0, -2.63], "lowest_form": {"change_in_formation_energy_meV": [330, 0, -316], "mean_distance_from_Pt_to_its_2_nearest_O_Å": [1.985, 1.989, 1.993]}, "saddle": {"change_in_formation_energy_meV": [371, 0, -356], "mean_distance_from_Pt_to_its_2_nearest_O_Å": [2.064, 2.07, 2.075]}, "barrier_eV": [0.896, 0.856, 0.815]}, "biaxial_strain_on_(0 0 1)": {"strain_%": [-2.0, -1.0, 0.0, 1.0, 2.0], "stress_GPa": [-6.97, -3.54, 0.0, 3.55, 7.05], "volume_change_per_unit_strain": 1.37, "lowest_form": {"change_in_formation_energy_meV": [542, 258, 0, -239, -467], "mean_distance_from_Pt_to_its_2_nearest_O_Å": [1.978, 1.984, 1.989, 1.994, 2.0]}, "saddle": {"change_in_formation_energy_meV": [596, 291, 0, -281, -558], "mean_distance_from_Pt_to_its_2_nearest_O_Å": [2.057, 2.062, 2.07, 2.077, 2.086]}, "barrier_eV": [0.91, 0.889, 0.856, 0.814, 0.764]}, "uniaxial_stress_along_[1 0 0]": {"strain_%": [-1.0, 0.0, 1.0], "stress_GPa": [-1.54, 0.0, 1.56], "volume_change_per_unit_strain": 0.38, "lowest_form": {"change_in_formation_energy_meV": [64, 0, -61], "mean_distance_from_Pt_to_its_2_nearest_O_Å": [1.988, 1.989, 1.991]}, "saddle": {"change_in_formation_energy_meV": [74, 0, -74], "mean_distance_from_Pt_to_its_2_nearest_O_Å": [2.069, 2.07, 2.071]}, "barrier_eV": [0.866, 0.856, 0.843]}}, "run_times": ["r²SCAN relaxation and search for lower states of the perfect supercell, in the DFT code (170 atoms): 139 s on 8 vCPUs (AMD EPYC).", "r²SCAN relaxation and search for lower states, in the DFT code (171 atoms): 255 s on 8 vCPUs (AMD EPYC).", "r²SCAN relaxations and searches for lower states under strain of the perfect supercell, in the DFT code, 3 runs (170 atoms): 254 to 506 s each on 8 vCPUs (AMD EPYC).", "r²SCAN relaxations and searches for lower states under strain, in the DFT code (171 atoms): 5,688 s on 8 vCPUs (Intel Xeon).", "r²SCAN saddle search and search for lower states, in the DFT code (171 atoms): 928 s on 8 vCPUs (AMD EPYC).", "r²SCAN saddle searches and searches for lower states under strain, in the DFT code (171 atoms): 2,568 s on 8 vCPUs (Intel Xeon).", "HSE06 relaxation and search for lower states of the perfect supercell, in the DFT code (170 atoms): 29 s on one H200.", "HSE06 relaxation and search for lower states, in the DFT code (171 atoms): 874 s on 16 vCPUs (AMD EPYC).", "HSE06 saddle search and search for lower states, in the DFT code (171 atoms): 982 s on 16 vCPUs (AMD EPYC).", "PBEsol relaxation and search for lower states of the perfect supercell, in the DFT code (170 atoms): 99 s on 8 vCPUs (AMD EPYC).", "PBEsol relaxation and search for lower states, in the DFT code (171 atoms): 918 s on 8 vCPUs (Intel Xeon).", "PBEsol saddle search and search for lower states, in the DFT code (171 atoms): 691 s on 8 vCPUs (Intel Xeon)."]}